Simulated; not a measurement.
{"property": "capture of carriers at a defect's level", "host": "silicon", "formula": "Si", "space_group": "Fd-3m", "defect": "Pt on a site of Si next to an interstitial Na", "symbol": "Pt_Si–Na_i", "level": "(+1/0)", "series": ["Capture at the levels of Pt_Si–Na_i in silicon", "Capture at the (+1/0) level of Pt_Si in silicon, alone and with a neighbouring defect", "Capture at the (+1/0) level of Na_i in silicon, alone and with a neighbouring defect"], "method": "Every value is calculated by DFT, and not measured, in our plane-wave PAW DFT code. Each is under its method's name: the screened hybrid HSE06; DD-r²SCAN, which is r²SCAN with a share of 1/ε∞ = 0.089 of unscreened exact exchange; the middle-range hybrid HISS; or plain r²SCAN, whose gap is too narrow. The cell has 216 sites, on r²SCAN's lattice, with a shifted 2×2×2 k-mesh and smooth cutoffs centred on 330 eV (HSE06 and HISS) and 570 eV (DD-r²SCAN and r²SCAN). Each charge's start came from a search of many sites, shapes and spins in r²SCAN and HSE06, on an earlier build. HSE06 relaxed those starts. To find two states that a downhill path joins, one charge's structure is then given the other charge and relaxed. Each method relaxed both states at those spins, and followed each along the line through the minima, with closed shells kept unpolarised. Lower electronic states were searched for at both minima's structures, and not at the other points. The points take a looser SCF tolerance than the default, which moved a test's energy by under 0.2 meV. Where the carrier leaves its orbital on the defect, the difference of the two curves is extended as a straight line. Levels have Kumagai and Oba's correction (Phys. Rev. B 89, 195205), and count from that method's own band edges. Cross-sections follow Alkauskas, Yan and Van de Walle (Phys. Rev. B 90, 075202), on each method's anharmonic curves. All take HSE06's electron–phonon coupling with the bands within 26 meV of the edge, uncorrected for the cell's charge, and a point charge's Sommerfeld factor at HSE06's harmonic mean mass. That analysis is by our own code. There is no spin–orbit coupling, dispersion term, vibrational entropy or narrowing of the gap by vibrations.", "lab_check": {"result": "This kind missed most of the marks that were set before it was compared with measurements. Only its levels passed. The figures are HSE06's, mostly for Si, Ge and GaN, and no gate oxide or silicon nitride was checked.", "levels": "Passed in HSE06 and DD-r²SCAN, and missed in the other two. 55 of 57 were found, and missed by 0.13 eV on average (10% of the gap), and by up to 0.67. DD-r²SCAN's missed by 0.13, HISS's by 0.18 and r²SCAN's by 0.28. Differences within a host missed by 0.14 eV, which is 90% of their mean size, though those over 0.2 eV had the right sign in 93% of pairs. The only three in oxides (Ga₂O₃ and ZnO) were all about 0.4 eV too shallow (34 to 71% of their depth). HSE06's gaps of GaN and AlN are 8% too narrow, and the other hybrids' 5 to 16% too wide. Oxides' gaps may be further off.", "relaxation_energies": "Missed. 20 were too large by 0.17 eV on average (53% of the measured mean), as an offset and not a factor, and the other hybrids' were larger still. In GaN about 0.07 eV of that comes from how the measured ones are defined. Changes within a host were good to 28%, and those over 0.1 eV had the right sign in 96% of pairs. Ten phonon energies were 37% too low, largely as they leave out the ions beyond the cell.", "light": "Missed. All 16 energies were too low, by 0.45 eV on average (17%; DD-r²SCAN's missed by 12% and HISS's by 11%) and by up to 1.3 in ZnO, though changes over 0.2 eV within a host all had the right sign. Ten widths in GaN were within 11% on average, but their order was unreliable.", "cross_sections": "Missed badly. 30 of 44 got a value. The 16 that release under three times their relaxation energy were off by a median factor of 10, and by up to 10⁵. The other 14 were off by a median factor of about 6,000, and by up to 10¹⁰ or more, nearly all too low, as were all 7 at attractive centres.", "barriers": "Missed. The cross-sections' own had a value for only 11, which missed by 0.02 eV on average, or as much as their size. Of the 16 classical barriers on the curves, 8 were under 0.1 eV, and the rest were 0.12 to 2.3 eV. So a high barrier or a small cross-section here doesn't show that the real capture is slow."}, "known_error": "A random sample, of 69 levels of 25 defects, was repeated in HSE06 in a cell about twice as large, at one k-point. In gaps over 2 eV the levels moved by 0.3% of the gap on average, the relaxation energies by 1.5% of their mean and the barriers by 5% of theirs. In narrower gaps those were 1.3%, 7% and 27%, the last mostly in a few cases. Cross-sections typically moved under twofold, but at worst by over 10⁵ (in Ge). By the later, fuller set of those repeats, about one in nine distances between the minima, and one in seven Huang–Rhys factors, moved by 10% or more. Searching 26 crossings in all coordinates changed their barriers by about 20% of their mean, and lowered 5 by over 0.1 eV. In a small cell, VASP's HSE06 repeated 172 sums of the two relaxation energies to 0.3% of their mean in the wider gaps, and to 0.5% in the narrower. In one more it ended in another electronic state, and was 55% higher. A barrier that rests on an extended curve is rough. Searching 61 defects again, with three times the random moves, found a lower state at 7 of their 183 stable charges (4%).", "definitions": "Q is the mass-weighted distance along the straight line from the higher charge's minimum (x = 0) to the lower's (x = 1). A charge's relaxation energy is its energy at the other's structure above its own minimum. Its phonon energy is from the cell's curvature along Q about that minimum, and its Huang–Rhys factor counts the phonons in its relaxation. A barrier on the curves is the least classical energy at which the two states meet, with the carrier at its band's edge. Tunnelling or a crossing off the line can make a real activation energy far lower, and a repulsive centre's field adds to it. Marcus's is (released − λ)²/4λ, for the mean relaxation energy λ, where the two are within twofold. A capture is inverted if it releases more than the final charge's relaxation energy. Light's energies are vertical ones, between the level and that band's edge. They're given where they lie in the gap and both charges keep the carrier on the defect, and don't show that it glows. A width is at half height, for a Gaussian. It takes one vibration along the line for all those in the cell, and so is narrower than they would give wherever soft and stiff ones both take part. A cross-section is for direct capture by many phonons alone, into one final structure, and is the coefficient over √(3kT/m), with the density-of-states mass. It leaves out capture through excited or hydrogen-like states, other vibrations, Auger capture and light, so a real one can be far larger. The carrier is taken to be in its band, though many oxides trap holes by themselves. A host's atom between the sites, with an empty site beside it, has sometimes just swung aside by about 1 Å, with its bonds whole. A small v is a vacancy.", "notes_with_values_in_HSE06_unless_they_name_another_method": ["Some of these results are doubtful; see the notes after them."], "band_gap_eV": {"HSE06": 1.14, "DD-r²SCAN": 1.15, "HISS": 1.42, "r²SCAN": 0.77}, "level_above_valence_band_eV": {"HSE06": 0.53, "DD-r²SCAN": 0.5, "HISS": 0.65, "r²SCAN": 0.35}, "distance_between_the_minima_u½Å": {"HSE06": 2.28, "DD-r²SCAN": 2.14, "HISS": 2.76, "r²SCAN": 2.03}, "longest_move_of_an_atom_Å": {"HSE06": 0.15, "DD-r²SCAN": 0.14, "HISS": 0.19, "r²SCAN": 0.13}, "states": [{"charge": 1, "net_spin_μB": 0, "structure_in_HSE06": "One Pt lies on a 4-fold site of Si, with 4 Si at 2.34 to 2.40 Å and 1 Na at 2.68 Å. One Na lies between the sites, with 9 Si at 2.51 to 2.81 Å and 1 Pt at 2.68 Å. Those two atoms are 2.68 Å apart.", "relaxation_energy_eV": {"HSE06": 0.16, "DD-r²SCAN": 0.14, "HISS": 0.18, "r²SCAN": 0.13}, "phonon_energy_meV": {"HSE06": 20, "DD-r²SCAN": 20, "HISS": 17, "r²SCAN": 19}, "Huang_Rhys_factor": {"HSE06": 8.2, "DD-r²SCAN": 7.4, "HISS": 10.0, "r²SCAN": 6.8}}, {"charge": 0, "net_spin_μB": 1, "structure_in_HSE06": "One Pt lies on a 4-fold site of Si, with 4 Si at 2.33 to 2.38 Å and 1 Na at 2.64 Å. One Na lies between the sites, with 9 Si at 2.51 to 2.82 Å and 1 Pt at 2.64 Å. Those two atoms are 2.64 Å apart.", "relaxation_energy_eV": {"HSE06": 0.14, "DD-r²SCAN": 0.14, "HISS": 0.17, "r²SCAN": 0.11}, "phonon_energy_meV": {"HSE06": 12, "DD-r²SCAN": 13, "HISS": 12, "r²SCAN": 13}, "Huang_Rhys_factor": {"HSE06": 11.0, "DD-r²SCAN": 10.0, "HISS": 14.0, "r²SCAN": 8.6}}], "electron_capture": {"reaction": "Pt_Si–Na_i(+1) + e⁻ → Pt_Si–Na_i(0)", "centre": "attractive", "energy_released_eV": {"HSE06": 0.61, "DD-r²SCAN": 0.65, "HISS": 0.77, "r²SCAN": 0.42}, "barrier_rests_on_an_extended_curve_in": "HSE06, DD-r²SCAN, HISS and r²SCAN", "barrier_on_the_curves_eV": {"HSE06": 0.5, "DD-r²SCAN": 0.63, "HISS": 0.85, "r²SCAN": 0.31}, "Marcus's_barrier_eV": {"HSE06": 0.35, "DD-r²SCAN": 0.46, "HISS": 0.51, "r²SCAN": 0.19}, "emitted_light_eV": {"HSE06": 0.47, "DD-r²SCAN": 0.51, "HISS": 0.6, "r²SCAN": 0.31}, "its_width_at_0_K_eV": {"HSE06": 0.12, "DD-r²SCAN": 0.11, "HISS": 0.11, "r²SCAN": 0.1}, "absorbed_light_that_frees_the_carrier_eV": {"HSE06": 0.77, "DD-r²SCAN": 0.79, "HISS": 0.95, "r²SCAN": 0.55}, "doubts_on_the_cross_section": "In HSE06 the capture releases over three times its relaxation energy, where one vibration gives far too little, and other routes usually take over. An attractive centre often captures much faster through its hydrogen-like states.", "direct_multiphonon_cross_section_at_300_K_cm²": {"HSE06": 8.1e-21, "DD-r²SCAN": 5e-22, "HISS": 2.9e-24, "r²SCAN": 8.8e-19}, "its_range_among_the_hybrids_in_decades": 3.4, "in_HSE06": {"coupling_eV_per_u½Å": 0.0041, "coupling_taken_at": "Pt_Si–Na_i(+1)", "Sommerfeld_factor_at_300_K": 7.4, "coefficient_at_300_K_cm³_per_s": 1.7e-13, "cross_section_cm²": {"150 K": 8.6e-23, "450 K": 1.4e-19}, "its_activation_energy_near_300_K_eV": 0.18}}, "hole_capture": {"reaction": "Pt_Si–Na_i(0) + h⁺ → Pt_Si–Na_i(+1)", "centre": "neutral", "energy_released_eV": {"HSE06": 0.53, "DD-r²SCAN": 0.5, "HISS": 0.65, "r²SCAN": 0.35}, "barrier_on_the_curves_eV": {"HSE06": "not found, as the level stops moving", "DD-r²SCAN": "not found, as the level stops moving", "HISS": "not found, as the level stops moving", "r²SCAN": "not found, as the level stops moving"}, "Marcus's_barrier_eV": {"HSE06": 0.24, "DD-r²SCAN": 0.23, "HISS": 0.32, "r²SCAN": 0.11}, "emitted_light_eV": {"HSE06": 0.37, "DD-r²SCAN": 0.35, "HISS": 0.47, "r²SCAN": 0.22}, "absorbed_light_that_frees_the_carrier_eV": {"HSE06": 0.67, "DD-r²SCAN": 0.63, "HISS": 0.82, "r²SCAN": 0.46}, "no_cross_section": "The curves give none."}, "agreement_between_methods": {"the_level_lies": {"in the gap's lower half": "HSE06, DD-r²SCAN, HISS and r²SCAN"}, "the_electron's_capture_is": {"inverted": "HSE06, DD-r²SCAN, HISS and r²SCAN"}, "the_hole's_capture_is": {"inverted": "HSE06, DD-r²SCAN, HISS and r²SCAN"}, "range_of_λ_among_the_hybrids_as_percent_of_its_mean": 22}, "atoms_in_HSE06": {"orbital_that_takes_the_carrier": "By Löwdin's projections at x = 0.5 and one k-point, which can make like atoms differ, it has 18% on Si2 (mostly p), 16% on Si1 (mostly p) and 15% on Pt1 (mostly d), and 10% on the half of the atoms that is furthest from the defect.", "bonds_and_near_distances_that_change_most_Å_from_+1_to_0": ["Si4–Si7 2.532 → 2.475", "Si8–Si3 2.532 → 2.475", "Si11–Si3 2.420 → 2.473", "Si4–Si10 2.422 → 2.472", "Si11–Na1 2.813 → 2.767", "Si10–Na1 2.813 → 2.767"], "columns": "atom | place at x = 0, in Å from the defect's middle | move to x = 1, in Å | moments at x = 0 and 1, in μB", "nearest_atoms": ["Na1 | 0.00 -1.34 0.00 | 0.00 0.04 0.00 | 0.00 0.01", "Pt1 | 0.00 1.34 0.00 | 0.00 0.00 0.00 | 0.00 0.23", "Si1 | 1.27 2.65 -1.47 | 0.10 -0.04 0.09 | 0.00 0.12", "Si2 | -1.28 2.65 1.46 | -0.10 -0.04 -0.08 | 0.00 0.12", "Si3 | 1.37 0.16 1.57 | 0.10 0.05 -0.09 | 0.00 0.02", "Si4 | -1.37 0.16 -1.57 | -0.10 0.04 0.09 | 0.00 0.02", "Si5 | -1.45 -2.80 1.43 | 0.01 0.03 0.00 | 0.00 0.00", "Si6 | 1.44 -2.80 -1.43 | -0.01 0.03 0.00 | 0.00 0.00", "Si7 | -2.73 -1.32 -0.03 | -0.03 -0.02 -0.01 | 0.00 0.02", "Si8 | 2.73 -1.32 0.03 | 0.03 -0.02 0.00 | 0.00 0.02", "Si9 | 0.00 -4.14 0.00 | 0.00 0.02 0.00 | 0.00 0.00", "Si10 | 0.00 -1.40 -2.81 | -0.04 0.06 0.04 | 0.00 0.02", "Si11 | -0.01 -1.40 2.81 | 0.04 0.06 -0.05 | 0.00 0.02"]}, "curves_in_HSE06": {"columns": "x | Q in u½Å | the cell's energy in eV above its own minimum, of Pt_Si–Na_i(+1) | of Pt_Si–Na_i(0). Brackets mark a point that the curve leaves out, as one charge's electrons are changing their state there or before it, and a dash one that wasn't obtained.", "points": ["-3.07 | -7.00 | 2.596 | –", "-2.27 | -5.18 | 1.402 | –", "-1.52 | -3.46 | 0.611 | –", "-0.80 | -1.82 | 0.162 | (0.344)", "0.00 | 0.00 | 0.000 | 0.140", "0.25 | 0.57 | 0.015 | 0.070", "0.50 | 1.14 | 0.054 | 0.027", "0.75 | 1.71 | 0.111 | 0.006", "1.00 | 2.28 | (0.161) | 0.000", "2.21 | 5.04 | (0.275) | 0.214", "2.91 | 6.63 | (0.611) | 0.635", "3.69 | 8.41 | – | 1.400", "4.55 | 10.38 | – | 2.591"]}, "repeats": {"HSE06_in_64_sites_at_one_k_point": {"level_above_valence_band_eV": 0.5, "distance_u½Å": 1.9, "relaxation_energies_eV": [0.09, 0.11], "barriers_eV": {"electron": "0.9 to 1.5, by where the extension begins", "hole": "not found, as the level stops moving"}, "sum_of_that_cell's_own_two_relaxation_energies_at_those_structures_eV": {"HSE06 in our DFT code": 0.197, "HSE06 in VASP 6.6.1, at 600 eV": 0.198}}}, "host_crystal": {"primitive_cell_Å": ["0.0000 2.7221 -2.7221", "-2.7221 -2.7221 0.0000", "0.0000 2.7221 2.7221"], "supercell_matrix": [[-3, -6, -3], [-3, 0, 3], [-3, 0, -3]], "nearest_image_Å": 16.3, "means_over_directions_in_HSE06": {"optical_permittivity": 11.22, "static_permittivity": 11.2}, "masses_of_one_band_and_valley_in_HSE06": {"electron": {"density_of_states": 0.32, "harmonic_mean": 0.26}, "hole": {"density_of_states": 0.57, "harmonic_mean": 0.22}}}, "notes_on_the_results": {"notes_with_values_in_HSE06_unless_they_name_another_method": ["In the search for starts Pt_Si–Na_i(+1) had another spin within 0.1 eV, so its spin is undecided.", "In the search for starts Pt_Si–Na_i(0) had another spin within 0.1 eV, so its spin is undecided.", "In HSE06, DD-r²SCAN, HISS and r²SCAN the level stops moving along the line before it reaches the valence band. An excited state, which an extended curve may follow, or other motions could still take it there, so this doesn't show that holes are captured slowly.", "In HSE06, DD-r²SCAN, HISS and r²SCAN the curves leave out one or more points at or between the minima, from where the energy or slope breaks from their trend, so barriers beyond that are less sure."]}, "run_times": ["HSE06 relaxation and search for lower electronic states in our DFT code, 3 runs (217 atoms): 50 to 55 s each on one H200.", "HSE06 in our DFT code: both charges' relaxations, the points of both curves, and the searches for lower electronic states, 2 runs (65 to 217 atoms): 61 to 436 s each on one H200.", "HSE06 relaxation of the perfect supercell, and band edges in the primitive cell, in our DFT code (216 atoms): 14 s on one H100.", "HSE06 electron–phonon couplings with the band edges in our DFT code (217 atoms): 249 s on one H200.", "DD-r²SCAN in our DFT code: both charges' relaxations, the points of both curves, and the searches for lower electronic states (217 atoms): 1,126 s on one H200.", "DD-r²SCAN relaxation of the perfect supercell, and band edges in the primitive cell, in our DFT code (216 atoms): 26 s on one H200.", "HISS in our DFT code: both charges' relaxations, the points of both curves, and the searches for lower electronic states (217 atoms): 535 s on one H200.", "HISS relaxation of the perfect supercell, and band edges in the primitive cell, in our DFT code (216 atoms): 37 s on one H200.", "r²SCAN in our DFT code: both charges' relaxations, the points of both curves, and the searches for lower electronic states (217 atoms): 5,560 s on 32 vCPUs (Intel Xeon).", "r²SCAN relaxation of the perfect supercell, and band edges in the primitive cell, in our DFT code (216 atoms): 57 s on 32 vCPUs (AMD EPYC).", "HSE06 relaxation of the perfect supercell, and band edges in the primitive cell, in our DFT code (64 atoms): 10 s on one H200."]}